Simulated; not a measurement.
{"title": "CH₃* + H* → CH₄(g), at two top atoms that face each other across a trough (In–CH₃ and N–H) on InN(10-10)", "sort": "recombinative desorption", "process": "epitaxy on InN from the vapour, or its doping, pretreatment or contamination", "equation": "CH₃* + H* → CH₄(g)", "surface": "InN(10-10): the unreconstructed m-plane. It is clean but for the reacting site. The site is two top atoms that face each other across a trough (In and N), of which the first bears CH₃ and the second H. In the equation, * marks a group on the surface.", "series": [{"series": "recombinative desorption, as the crystal changes (reaction: CH₃* + H* → CH₄(g); face: (10-10); cover of the other sites: none; site: two top atoms that face each other across a trough)", "what_changes": "the crystal", "here": "InN, at two top atoms that face each other across a trough (In–CH₃ and N–H)"}, {"series": "recombinative desorption, as the site changes (reaction: CH₃* + H* → CH₄(g); crystal: InN; face: (10-10); cover of the other sites: none)", "what_changes": "the site", "here": "at two top atoms that face each other across a trough (In–CH₃ and N–H)"}, {"series": "recombinative desorption, as the reaction changes (crystal: InN; face: (10-10); cover of the other sites: none; site: two top atoms that face each other across a trough)", "what_changes": "the reaction", "here": "CH₃* + H* → CH₄(g), at two top atoms that face each other across a trough (In–CH₃ and N–H)"}], "method": {"slab": "The slab has 6 atomic layers, and was built at the bulk's r²SCAN+rVV10 lattice constants. Its lowest two layers are held, as is the underside's ending of H. The top's reconstruction and cover were chosen, and weren't tested against others. For this record DFT relaxed all but the 48 held atoms of the slab's 117 (In₄₈CH₂₀N₄₈), in a periodic cell of 14.15 by 11.41 Å at 90° (1.61 nm²) that is 25 Å high.", "dft": "Plane-wave PAW DFT in our DFT code, with a cutoff of 510 eV (around which the plane waves fade out), a 2×2 mesh of k-points shifted from Γ by 0.5 and 0.5 of a step, Gaussian smearing of 0.02 eV and a dipole correction. Each gas is one molecule in a box, at the same cutoff. Structures were converged on r²SCAN+rVV10's own forces, to 0.03 eV/Å unless a doubt says otherwise, by our optimiser, in which a learned potential only chooses the next point. Each energy is then a single point with a search for lower electronic states, magnetic ones included. The values in HSE06-D3(BJ), rev-vdW-DF2 and RPBE are such single points on r²SCAN+rVV10's structures, and not those methods' own minima or saddles. RPBE has no dispersion term, so can put a state that dispersion binds, as it does a large adsorbed molecule, far too high.", "search": "Paths were searched with the potential PET-MAD (PET-MAD-S 1.6, learned from r²SCAN without spin), with D3(BJ) added. From 1 choice of reacting atoms it relaxed 95 poses with the bonds half made, tried to climb from 1 of them to saddles, and drove the bonds from 10 other starts, and found 11 paths, repeats included. One of the lowest paths was then tried in DFT. Each saddle has a negative curvature in DFT, and was followed down on both sides. A lower path, or another reaction altogether, may exist.", "zero_point_terms": "They are harmonic, from the vibrations of 13 atoms at and around the reacting bonds, with all the others held. Each is for r²SCAN+rVV10's own states, and needn't suit a method whose value is between others.", "warnings": "The optimiser's points go through the program's interface for dynamics, which can warn of a trajectory's energy whenever the search jumps to an unrelated structure. A real change of electronic state at a given structure shows against its single point, and is then listed as a doubt."}, "known_errors": ["This sort of step missed our check against measurements. Against 6 measured barriers to the desorption of H₂ from Si, Ge and diamond, and of HCl and HBr from Ge, with zero-point terms added and the lowest of our mechanisms for each, r²SCAN+rVV10 was off by 0.33 eV on average (15% of their mean size), and too high in 4. On the same structures the error was 0.34 eV (15%) in HSE06-D3(BJ), 0.43 eV (19%) in rev-vdW-DF2, 0.49 eV (21%) in RPBE. Of 8 differences over 0.3 eV between those cases, r²SCAN+rVV10 had the right sign in 8, and was off by 0.63 eV (39%) on average. Most of the references rest on desorption peaks with an assumed prefactor, and are uncertain by about 15%. The largest misses, on diamond, are each for one mechanism. ", "In 94 random steps of this kind, a second search with two to four times the tries found a path more than 0.1 eV lower, or one with no barrier, in 6, where barriers averaged 1.0 eV. Six slower ones hadn't ended, and neither search can find a mechanism that wasn't among its routes.", "On our structures, mostly of non-metals, VASP's single points repeated 133 of r²SCAN+rVV10's barriers to 0.008 eV on average (1% of their mean size), and 159 reaction energies to 0.012 eV (1%). A finer k-mesh moved such values by under 0.01 eV on average (under 1%), and by 0.17 eV at most.", "Energies are electronic ones, extrapolated to no smearing, with no zero-point, thermal or entropy terms and no spin–orbit coupling. They hold for this slab and coverage, and the slab's size wasn't varied for this case."], "reacting_bonds": {"site_and_mechanism": "the two groups join and leave", "bonds_to_form": ["C114–H113"], "bonds_to_break": ["In2–C114", "N14–H113"]}, "outcome": "One saddle was found on the path.", "values": [{"quantity": "barrier", "definition": "The energy of the saddle less that of the surface before the step.", "eV": {"r²SCAN+rVV10": 1.64, "HSE06-D3(BJ)": 1.73, "rev-vdW-DF2": 1.58, "RPBE": 1.66}, "agreement": "The slab's 3 methods with dispersion span 0.15 eV, or 9% of r²SCAN+rVV10's value.", "zero_point_term_to_add_eV": {"r²SCAN+rVV10": -0.14}}, {"quantity": "reverse barrier", "definition": "The energy of the saddle less that of the path's end.", "eV": {"r²SCAN+rVV10": 0.68, "HSE06-D3(BJ)": 0.71, "rev-vdW-DF2": 0.69, "RPBE": 0.83}, "agreement": "The slab's 3 methods with dispersion span 0.03 eV, or 4% of r²SCAN+rVV10's value.", "zero_point_term_to_add_eV": {"r²SCAN+rVV10": -0.13}}, {"quantity": "reaction energy", "definition": "The energy of the products apart less that of the surface before the step. It's negative where the step releases energy. The surface after is the lowest of 2 relaxed forms.", "eV": {"r²SCAN+rVV10": 1.22, "HSE06-D3(BJ)": 1.31, "rev-vdW-DF2": 1.07, "RPBE": 0.74}, "agreement": "The slab's 3 methods with dispersion agree on the sign, and span 0.24 eV, or 20% of r²SCAN+rVV10's value. RPBE, without dispersion, has the same sign as r²SCAN+rVV10.", "zero_point_term_to_add_eV": {"r²SCAN+rVV10": -0.05}}, {"quantity": "reaction energy before anything leaves", "definition": "The energy of the path's end less that of the surface before the step.", "eV": {"r²SCAN+rVV10": 0.96, "HSE06-D3(BJ)": 1.02, "rev-vdW-DF2": 0.89, "RPBE": 0.83}, "agreement": "The slab's 3 methods with dispersion agree on the sign, and span 0.13 eV, or 14% of r²SCAN+rVV10's value. RPBE, without dispersion, has the same sign as r²SCAN+rVV10.", "zero_point_term_to_add_eV": {"r²SCAN+rVV10": -0.01}}, {"quantity": "desorption energy of what leaves", "definition": "The energy of the products apart less that of the path's end. It includes the surface's relaxation afterwards, and no barrier to it was searched for.", "eV": {"r²SCAN+rVV10": 0.27, "HSE06-D3(BJ)": 0.29, "rev-vdW-DF2": 0.18, "RPBE": -0.09}, "agreement": "The slab's 3 methods with dispersion agree on the sign, and span 0.11 eV, or 41% of r²SCAN+rVV10's value. RPBE, without dispersion, has the opposite sign to r²SCAN+rVV10.", "zero_point_term_to_add_eV": {"r²SCAN+rVV10": -0.04}}], "rate_constants": {"about": "log₁₀ of rates in s⁻¹ over one saddle at one site, by harmonic transition-state theory. Each takes its method's energies, and r²SCAN+rVV10's quantum vibrations of the atoms that the zero-point terms cover, with those under 50 cm⁻¹ raised to that. The spread is that of the methods with dispersion. It isn't the whole error, since tunnelling, other paths, anharmonic motion and the other atoms' entropy are left out. None is given where a barrier is too low for the theory, or from a molecule that the method binds by under 3kT. They haven't been checked against measurements, and aren't rates of growth or etching.", "tables": [{"of": "From the surface before the step over the saddle.", "rates": [{"celsius": 400, "log10_per_second": {"r²SCAN+rVV10": 1.6, "HSE06-D3(BJ)": 1.0, "rev-vdW-DF2": 2.1, "RPBE": 1.5}, "spread_in_decades": 1.1}, {"celsius": 550, "log10_per_second": {"r²SCAN+rVV10": 3.7, "HSE06-D3(BJ)": 3.2, "rev-vdW-DF2": 4.1, "RPBE": 3.6}, "spread_in_decades": 0.9}, {"celsius": 700, "log10_per_second": {"r²SCAN+rVV10": 5.2, "HSE06-D3(BJ)": 4.7, "rev-vdW-DF2": 5.5, "RPBE": 5.1}, "spread_in_decades": 0.8}]}, {"of": "Backwards from the path's end over the saddle. The molecule can desorb instead, so this doesn't rank gases by how readily they react.", "rates": [{"celsius": 400, "log10_per_second": {"r²SCAN+rVV10": 7.3, "HSE06-D3(BJ)": 7.1, "rev-vdW-DF2": null, "RPBE": null}}, {"celsius": 550, "log10_per_second": {"r²SCAN+rVV10": 8.1, "HSE06-D3(BJ)": 7.9, "rev-vdW-DF2": null, "RPBE": null}}, {"celsius": 700, "log10_per_second": {"r²SCAN+rVV10": null, "HSE06-D3(BJ)": 8.4, "rev-vdW-DF2": null, "RPBE": null}}]}]}, "states": {"about": "All of these are r²SCAN+rVV10's, unless a key names another method. An atom's number is its place in the cell, and a bonded neighbour is any atom within about 1.3 times the sum of the covalent radii, which at a saddle can be a mere contact. Energies count from the surface before the step, with any arriving gas far away. An imaginary wavenumber is from DFT's curvature along a direction that the optimiser's model gave, so its size is a lower limit. Stiff vibrations are the harmonic ones above 1300 cm⁻¹, of the atoms around the reacting bonds alone. A slab's gap and edges are those of the whole thin slab at its k-points, surface states and underside included, so they aren't the material's own. Those points omit Γ, so they can overstate even the slab's gap, and serve only to compare states. Where a molecule has no bound empty level, its LUMO is a state of its box. The dipole is the whole cell's, and is positive where its positive end is on top.", "in_order": [{"state": "the surface before the step", "is": "a minimum", "energy_eV": 0.0, "lengths_Å": {"C114–H113": 2.67, "In2–C114": 2.18, "N14–H113": 1.02}, "stiff_vibrations_per_cm": [1456, 1463, 3011, 3092, 3118, 3454], "bonded_neighbours_Å": {"In2": "N6 2.10, N22 2.24, N23 2.24, C114 2.18", "N14": "H113 1.02, In10 2.12, In18 2.20, In19 2.20", "H113": "N14 1.02", "C114": "H116 1.09, H117 1.09, H115 1.09, In2 2.18"}, "bader_charges_e": {"In2": 1.46, "N14": -1.4, "H113": 0.37, "C114": -0.38}, "gap_eV": {"r²SCAN+rVV10": 0.88, "HSE06-D3(BJ)": 1.49}, "band_edges_from_the_vacuum_eV": {"r²SCAN+rVV10": {"highest_filled": -5.02, "lowest_empty": -4.13}, "HSE06-D3(BJ)": {"highest_filled": -5.35, "lowest_empty": -3.86}}, "dipole_e_Å": 0.59}, {"state": "the path's start", "is": "a minimum", "energy_eV": 0.0, "lengths_Å": {"C114–H113": 2.66, "In2–C114": 2.18, "N14–H113": 1.02}}, {"state": "the saddle", "is": "a saddle", "energy_eV": 1.64, "lengths_Å": {"C114–H113": 1.36, "In2–C114": 2.48, "N14–H113": 1.4}, "angles_deg": {"In2–C114–H113": 76, "N14–H113–C114": 170}, "imaginary_wavenumber_per_cm": 1374, "stiff_vibrations_per_cm": [1456, 1496, 1516, 2916, 3037, 3112], "bonded_neighbours_Å": {"In2": "N6 2.08, N22 2.16, N23 2.16, C114 2.48", "N14": "In10 2.08, In18 2.15, In19 2.15", "H113": "C114 1.36", "C114": "H117 1.09, H115 1.09, H116 1.11, H113 1.36, In2 2.48"}, "bader_charges_e": {"In2": 1.53, "N14": -1.45, "H113": 0.37, "C114": -0.42}, "gap_eV": {"r²SCAN+rVV10": 1.07, "HSE06-D3(BJ)": 1.7}, "dipole_e_Å": 0.65}, {"state": "the path's end", "is": "a minimum", "energy_eV": 0.96, "lengths_Å": {"C114–H113": 1.1, "In2–C114": 3.03, "N14–H113": 2.5}, "stiff_vibrations_per_cm": [1327, 1361, 1559, 1562, 2956, 3059, 3104, 3149], "bonded_neighbours_Å": {"In2": "N6 2.04, N22 2.12, N23 2.12", "N14": "In10 2.04, In19 2.11, In18 2.11", "H113": "C114 1.10", "C114": "H117 1.09, H115 1.09, H116 1.10, H113 1.10"}, "bader_charges_e": {"In2": 1.47, "N14": -1.45, "H113": 0.03, "C114": -0.05}, "gap_eV": {"r²SCAN+rVV10": 1.19, "HSE06-D3(BJ)": 1.81}, "dipole_e_Å": 0.67}, {"state": "the surface after the step", "is": "a minimum", "bonded_neighbours_Å": {"In2": "N6 2.04, N23 2.12, N22 2.12", "N14": "In10 2.04, In19 2.11, In18 2.11"}, "bader_charges_e": {"In2": 1.42, "N14": -1.45}, "gap_eV": {"r²SCAN+rVV10": 1.18, "HSE06-D3(BJ)": 1.79}, "band_edges_from_the_vacuum_eV": {"r²SCAN+rVV10": {"highest_filled": -5.41, "lowest_empty": -4.24}, "HSE06-D3(BJ)": {"highest_filled": -5.73, "lowest_empty": -3.94}}, "dipole_e_Å": 0.52}, {"state": "the leaving gas", "is": "a molecule of CH₄", "lengths_Å": {"C114–H113": 1.09}, "bonded_neighbours_Å": {"H113": "C114 1.09", "C114": "H115 1.09, H117 1.09, H113 1.09, H116 1.09"}, "bader_charges_e": {"H113": -0.01, "C114": 0.02}, "homo_lumo_gap_eV": {"r²SCAN+rVV10": 9.74, "HSE06-D3(BJ)": 10.18}}]}, "structures": {"about": "Positions in Å of the reacting groups and the atoms that hold them, with the vacuum along +z. The slab is periodic in its plane, so two bonded atoms may be printed a cell apart. The minima and saddles are r²SCAN+rVV10's.", "the path's start": "In2 5.31 2.94 15.02; N6 5.31 5.03 14.79; In10 5.31 -2.90 14.52; N14 5.31 -0.80 14.76; In18 3.49 0.02 13.83; In19 7.12 0.02 13.83; N22 3.59 2.15 13.80; N23 7.03 2.15 13.80; H113 5.31 -0.50 15.73; C114 5.31 1.88 16.92; H115 6.19 1.25 17.01; H116 5.31 2.60 17.75; H117 4.41 1.26 17.02", "the saddle": "In2 5.31 2.83 14.74; N6 5.31 4.90 14.85; In10 5.31 -2.64 14.57; N14 5.31 -0.58 14.80; In18 3.48 -0.01 13.81; In19 7.13 -0.01 13.81; N22 3.52 2.12 13.76; N23 7.09 2.12 13.76; H113 5.31 0.49 15.71; C114 5.29 1.36 16.74; H115 6.16 0.92 17.24; H116 5.34 2.43 17.04; H117 4.37 1.00 17.21", "the path's end": "In2 5.31 3.00 14.57; N6 5.31 5.02 14.83; In10 5.31 -2.71 14.54; N14 5.31 -0.69 14.82; In18 3.54 -0.04 13.88; In19 7.08 -0.04 13.88; N22 3.54 2.12 13.78; N23 7.07 2.12 13.78; H113 5.30 1.16 16.50; C114 5.27 1.83 17.36; H115 6.11 1.59 18.01; H116 5.33 2.90 17.11; H117 4.33 1.66 17.89"}, "run_times": ["relaxations with the learned potential PET-MAD and D3(BJ) (117 atoms): 29 s on 8 vCPUs (AMD EPYC).", "search for the step's paths with the learned potential PET-MAD and D3(BJ) (117 atoms): 510 s on 16 vCPUs (Intel Xeon).", "r²SCAN+rVV10 relaxation in our DFT code, with the learned potential PET-MAD choosing the steps, 3 runs (112 to 117 atoms): 53 to 202 s each on 16 vCPUs (AMD EPYC, Intel Xeon).", "r²SCAN+rVV10 single point in our DFT code, with a search for lower electronic states, 7 runs (112 to 117 atoms): 124 to 306 s each on 16 vCPUs (AMD EPYC, Intel Xeon).", "r²SCAN+rVV10 search for saddles and their ends in our DFT code, with the learned potential PET-MAD choosing the steps (117 atoms): 1,730 s on 16 vCPUs (Intel Xeon).", "r²SCAN+rVV10 relaxation of a molecule in our DFT code, with the learned potential PET-MAD choosing the steps (5 atoms): 24 s on 8 vCPUs (AMD EPYC).", "r²SCAN+rVV10 single point of a molecule in our DFT code, with a search for lower electronic states (5 atoms): 23 s on 8 vCPUs (AMD EPYC 9755).", "rev-vdW-DF2 single point of a molecule in our DFT code, with a search for lower electronic states (5 atoms): 15 s on 8 vCPUs (AMD EPYC).", "RPBE single point of a molecule in our DFT code, with a search for lower electronic states (5 atoms): 9 s on 8 vCPUs (AMD EPYC).", "HSE06-D3(BJ) single point of a molecule in our DFT code, with a search for lower electronic states (5 atoms): 17 s on 8 vCPUs (AMD EPYC).", "rev-vdW-DF2 single point in our DFT code, with a search for lower electronic states (117 atoms): 710 s on 16 vCPUs (Intel Xeon).", "RPBE single point in our DFT code, with a search for lower electronic states (117 atoms): 289 s on 16 vCPUs (Intel Xeon).", "HSE06-D3(BJ) single point in our DFT code, with a search for lower electronic states (117 atoms): 1,403 s on 16 vCPUs (Intel Xeon).", "rev-vdW-DF2 single points on 3 structures in our DFT code, with a search for lower electronic states (117 atoms): 849 s on 16 vCPUs (Intel Xeon).", "RPBE single points on 3 structures in our DFT code, with a search for lower electronic states (117 atoms): 729 s on 16 vCPUs (Intel Xeon).", "HSE06-D3(BJ) single points on 3 structures in our DFT code, with a search for lower electronic states (117 atoms): 4,509 s on 16 vCPUs (AMD EPYC 9755).", "r²SCAN+rVV10 force constants by finite differences in our DFT code, 4 runs (112 to 117 atoms): 1,414 to 2,882 s each on 16 vCPUs (AMD EPYC, Intel Xeon).", "r²SCAN+rVV10 force constants by finite differences in our DFT code (5 atoms): 92 s on 8 vCPUs (AMD EPYC 9755)."]}